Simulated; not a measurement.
{"formula": "ThTiAsO", "space_group": "P4/nmm", "property": "plasma frequency and Fermi velocity", "method": {"name": "r²SCAN", "program": "The DFT code and BoltzTraP2 26.3.1", "known_error": "In our tests on 28 metals, its plasma frequencies missed the measured ones by 13% in the median and were mostly too high, most of all in the magnets Fe and FeSn, at 1.7 and 2.6 times the measured."}, "notes": ["BoltzTraP2 interpolated the bands from 1464 irreducible k-points. The sums over the Fermi surface are at 300 K, without spin–orbit coupling, averaged over magnetic domains. The plasma frequency is Drude's, unscreened. All electrons are taken to have one mean free path λ, which isn't calculated. Correlations that make electrons heavier are left out.", "These are the figures of the magnetic order that is given, and can change much with that order.", "The remaining notes are on the crystal's structure and ground state.", "r²SCAN can give a metal moments that are too large, or that the real one lacks, and can choose the wrong order."], "caution": "Some of these results are doubtful; see the notes after them.", "values": {"plasma_frequency_eV": 1.19, "rms_fermi_velocity_1e5_m_per_s": 2.42, "resistivity_times_mean_free_path_1e-16_ohm_m2": 93.6, "lowest_plasma_frequency_eV": 0.73, "highest_plasma_frequency_eV": 1.36, "resistivity_times_mean_free_path_along_best_axis_1e-16_ohm_m2": 71.3, "resistivity_times_mean_free_path_along_worst_axis_1e-16_ohm_m2": 250}, "structure": {"origin_choice": 2, "cell": {"a": 3.96, "c": 9.129}, "sites": [["Th", "2c", 0.25, 0.25, 0.3523], ["Ti", "2a", 0.75, 0.25, 0], ["As", "2c", 0.25, 0.25, 0.806], ["O", "2b", 0.75, 0.25, 0.5]], "relaxed_in": "r²SCAN", "starting_structure": "a calculated one from the Open Quantum Materials Database"}, "ground_state": {"method": "r²SCAN", "program": "dft", "energy_above_hull_meV_per_atom": 18, "magnetic_order": "antiferromagnetic"}, "notes_on_the_results": {"notes": ["The plasma frequency is 1.36 eV in the ab plane and 0.73 along c, with a root mean square of 1.19. On their own k-mesh, these sums have 0.17 states per eV and atom at the Fermi level.", "The resistivity times λ is 71.3 × 10⁻¹⁶ Ω m² in the ab plane and 250 along c, with a harmonic mean of 93.6.", "In this method it has few carriers, whose number rests on a slight overlap of the bands, so these figures are only rough.", "The remaining notes are on the crystal's structure and ground state.", "In its magnetic order, a distortion shifts atoms by up to 0.01 Å, which is averaged out in the structure that is given.", "The ground state's bands, in r²SCAN, touch or overlap only slightly, and that functional can close a real gap."]}, "run_times": {"this_property": ["r²SCAN single point with band energies, 8 runs (16 atoms, 400 k-points, spin-polarised): from 54 s (bands at 202 k-points) to 2.7 min (bands at 320 k-points) on 16 vCPUs (Intel Xeon), summing to 14 min.", "BoltzTraP2, band interpolation and Boltzmann transport, 4 runs (16 atoms, 12 bands): from 3 s (527 irreducible k-points) to 12 s (1,464 irreducible k-points) on 4 vCPUs (AMD EPYC), summing to 23 s.", "Together these used 3.7 vCPU-hours."]}}